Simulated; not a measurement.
{"property": "hyperfine couplings of a paramagnetic defect, as ESR and ENDOR would see them", "host": "polar orthorhombic HfO₂", "formula": "HfO2", "defect": "La on a site of Hf next to Mg on a site of Hf", "symbol": "La_Hf–Mg_Hf", "charge": 0, "spin_S": "1/2", "method": "Every coupling is calculated by DFT, and not measured, in the plane-wave PAW program VASP 6.6.1 (a patched build), with the tensors as in Szász, Hornos, Marsman and Gali (Phys. Rev. B 88, 075202). Each is under its method's name: the screened hybrid HSE06; DD-PBE0, an unscreened hybrid with a share of 1/ε∞ = 0.212 of exact exchange (with ε∞ from r²SCAN in our DFT code); the meta-GGA r²SCAN; or the GGA PBEsol. With less exact exchange a trapped carrier tends to spread further. The cell has 144 sites, on r²SCAN's lattice from our DFT code, with the Γ point alone, a cutoff of 405 eV and the PAW files Hf_sv, La_GW, Mg_pv and O. The starting structure and the spin came from an earlier search over sites, shapes and spins, in r²SCAN and HSE06 in our DFT code. HSE06 relaxed it at that spin, aiming at forces under 0.05 eV/Å. Each method was then made self-consistent at that one structure and spin, from HSE06's orbitals. The contact term includes VASP's perturbative term for the core's polarisation at O, which VASP finds with a GGA's potential in every method. It leaves out the frozen core's polarisation at Hf, La and Mg. No quadrupole coupling is given for La and Hf, as the field gradient there depends too much on the PAW file or on spin–orbit coupling. The calculation is scalar-relativistic, with no spin–orbit coupling, and so has no g shift and no orbital term. It has no vibrations either. Nuclear spins, moments and abundances are from EasySpin's table, after Stone (IAEA INDC(NDS)-0658 and 0650).", "lab_check": "For nuclei other than transition-metal guests' own, the method passed its check against 73 measured couplings of 45 centres: HSE06's median error in a coupling's size was 7%, with 65 within 30%. DD-PBE0's was 7%, r²SCAN's 10% and PBEsol's 19%. HSE06's median error in 16 measured quadrupole couplings' sizes was 8%, and 58 of 71 centres had the point group of their source's model. Signs weren't checked, and many of the measured values were read from abstracts or from others' tables. Another 8 measured centres have no finished calculation.", "known_error": "In tests in HSE06 on a few centres, the largest coupling of the atom with the most spin changed by up to 7% in a cell twice as large (5 centres, in SiC, AlN, Si₃N₄ and HfO₂), by up to 3% with a higher cutoff and finer grids (9 centres), and by under 1% when relaxed further (10). In the first two of those tests, weaker couplings changed by up to 11% and 6%. All of those were at the Γ point. For five more centres in smaller cells of InGaZnO₄, In₂O₃ and ZnO, three of them at a mean-value point, the higher cutoff and finer grids changed none by over 4%. In narrower gaps the spin reaches further, and the errors are larger: for Se⁺ in Si, in PBEsol, 512 sites on a mesh changed the nearest Si's coupling by about 20%, and a weaker one by over a factor of two. Each PAW file was tested on a few small radicals or free ions, against all-electron X2C in PySCF in the same functional, with the coupling's operator by our own code. Each isotope below has VASP's error in a for the worst test with s-like spin, and for the worst with pure p or d spin, whose a comes from polarisation alone, where there was such a test. Those errors are percentages of the all-electron HSE06 value, and a positive one lies on the side away from zero. With p or d spin, much of r²SCAN's and PBEsol's difference from HSE06 in a is this error in the core's treatment, so b and the atoms' spins compare the functionals more fairly. The field gradients weren't tested in that way. Quadrupole couplings of B, Zn, Ga, Ge and In may be somewhat off. Searching 61 defects again, with three times the random moves, found a lower state at 7 of their 183 stable charges (4%).", "definitions": "Couplings are for H = S·A·I, with the state's whole spin S, and include the sign of the isotope's magnetic moment. The isotropic part a is the contact term. The axial part b is half of the dipolar principal value of largest size, so an axial tensor has a + 2b along its axis and a − b across it. At g = 2, 28.0 MHz splits a line by 1 mT. Vzz is the electric field gradient's principal value of largest size, and η is |Vxx − Vyy|/|Vzz|. In the methods other than HSE06, b and Vzz are from the principal values whose axes lie nearest to HSE06's. An atom's spin is the net spin, in electrons, of all the space that is nearer to it than to any other atom, so a vacancy's is shared among its neighbours. The parts by angular momentum are those within its PAW sphere, which misses much of a diffuse orbital and can take in some of a neighbour's. Places are in Å from the defect's middle. They and the axes are in the Cartesian frame of the primitive cell below. A small v is a vacancy.", "notes": ["In the search for starts this host's cell held electrons even around isovalent Zr, so a weakly held electron may be partly the host's own."], "structure_in_HSE06": {"in_words": "One Mg lies 0.35 Å from a 7-fold site of Hf, with 7 O at 2.00 to 2.46 Å. One La lies on a 7-fold site of Hf, with 8 O at 2.19 to 2.99 Å. Those two atoms are 3.93 Å apart. Of the host's other atoms, these have drawn together: O–O from 2.72 to 1.47 Å.", "atoms_as_element_x_y_z_spin": ["Mg 1.31 1.46 -0.01 0.00", "La -1.31 -1.46 0.01 0.00", "O -0.09 2.13 1.25 0.00", "O 1.32 -0.35 -0.88 0.00", "O 2.47 2.50 -1.36 0.00", "O 2.58 2.48 1.26 0.00", "O -2.17 0.36 -0.84 0.00", "O -0.27 2.17 -1.35 0.00", "O 2.77 -0.08 -0.83 0.00", "O -2.75 -2.66 1.31 0.00", "O -0.52 -0.47 2.02 0.08", "O -0.07 -2.95 -1.36 0.00", "O 0.00 -3.04 1.33 0.00", "O -2.95 -2.67 -1.36 0.00", "O 1.97 0.00 1.86 0.79"]}, "spin_on_all_atoms_by_element": {"HSE06": {"Hf": -0.03, "La": 0.0, "Mg": 0.0, "O": 1.03}, "DD-PBE0": {"Hf": -0.03, "La": 0.0, "Mg": 0.0, "O": 1.03}, "r²SCAN": {"Hf": -0.03, "La": 0.0, "Mg": 0.0, "O": 1.03}, "PBEsol": {"Hf": -0.03, "La": 0.0, "Mg": 0.0, "O": 1.03}}, "isotopes": {"¹³⁹La": {"I": "7/2", "γ/2π_MHz/T": 6.061, "Q_barn": 0.2, "natural_abundance_percent": 99.91, "tests_on_radicals": {"with pure d spin": "none", "with s-like spin": {"all_electron_a_in_HSE06_MHz": 2920, "VASP's_error_percent": {"HSE06": -8, "r²SCAN": -11, "PBEsol": -17}}, "VASP's_error_in_b_in_HSE06_percent": -2}}, "²⁵Mg": {"I": "5/2", "γ/2π_MHz/T": -2.608, "Q_barn": 0.199, "natural_abundance_percent": 10.0, "tests_on_radicals": {"with s-like spin": {"all_electron_a_in_HSE06_MHz": -177, "VASP's_error_percent": {"HSE06": 0, "r²SCAN": -6, "PBEsol": 0}}, "VASP's_error_in_b_in_HSE06_percent": 1}}, "¹⁷O": {"I": "5/2", "γ/2π_MHz/T": -5.774, "Q_barn": -0.0256, "natural_abundance_percent": 0.038, "tests_on_radicals": {"with s-like spin": {"all_electron_a_in_HSE06_MHz": -275, "VASP's_error_percent": {"HSE06": 3, "r²SCAN": 15, "PBEsol": 6}}, "with pure p spin": {"all_electron_a_in_HSE06_MHz": -58.8, "VASP's_error_percent": {"HSE06": 5, "r²SCAN": 69, "PBEsol": 19}}, "VASP's_error_in_b_in_HSE06_percent": 2}}, "¹⁷⁷Hf": {"I": "7/2", "γ/2π_MHz/T": 1.728, "Q_barn": 3.37, "natural_abundance_percent": 18.6, "tests_on_radicals": {"with pure d spin": "none", "with s-like spin": {"all_electron_a_in_HSE06_MHz": 511, "VASP's_error_percent": {"HSE06": 10, "r²SCAN": 10, "PBEsol": 12}}, "VASP's_error_in_b_in_HSE06_percent": -7}}}, "about_the_shells": "No symmetry was imposed on the runs. The approximate point group has those of the crystal's operations that keep the nearby atoms within 0.07 Å (0.2 Å in a flexible network, if its bonds match), and the main spins and their couplings within 15%, in HSE06 or on a mesh if one was run. Spins and tensors are averaged over it, since the supercell and its k-point often have less symmetry than the defect. Where they split like nuclei by more than that, the group found is too low. A shell is the nuclei of one element that lie about as far from the defect's middle and whose principal values match within about 5% of the largest, by symmetry or by chance. Its values are their mean, and its place, neighbours and axis are those of one of them. Only the defect's own atoms, those with the most spin and the most strongly coupled are given, and none that lies nearly as close to the defect's image in the next cell. The values are for one frozen structure, whose spin can be gathered on fewer atoms than ESR finds. A real centre that hops or tunnels between like distortions shows their average, and one on another of the host's sites may differ.", "approximate_point_group": "C1", "shells": [{"nucleus": "¹³⁹La", "count": 1, "role": "the defect's own", "place_Å": "-1.31 -1.46 0.01", "from_the_nearest_atom_with_the_most_spin_Å": 4.04, "neighbours": "8 O at 2.19 to 2.99 Å", "spin_on_each_atom": {"HSE06": 0.0, "DD-PBE0": 0.0, "r²SCAN": 0.001, "PBEsol": 0.001}, "isotropic_a_MHz": {"HSE06": 0.48, "DD-PBE0": 0.43, "r²SCAN": 0.62, "PBEsol": -1.81}, "axial_b_MHz": {"HSE06": 1.21, "DD-PBE0": 1.34, "r²SCAN": 1.8, "PBEsol": 2.62}, "principal_values_in_HSE06_MHz": [2.91, -0.86, -0.6], "axis_of_b_in_HSE06": "-0.08 0.08 0.99"}, {"nucleus": "²⁵Mg", "count": 1, "role": "the defect's own", "place_Å": "1.31 1.46 -0.01", "from_the_nearest_atom_with_the_most_spin_Å": 2.46, "neighbours": "7 O at 2.00 to 2.46 Å", "spin_on_each_atom": {"HSE06": -0.001, "DD-PBE0": -0.001, "r²SCAN": -0.001, "PBEsol": -0.001}, "isotropic_a_MHz": {"HSE06": 0.74, "DD-PBE0": 0.74, "r²SCAN": 0.72, "PBEsol": 0.73}, "axial_b_MHz": {"HSE06": -0.24, "DD-PBE0": -0.23, "r²SCAN": -0.21, "PBEsol": -0.18}, "principal_values_in_HSE06_MHz": [0.99, 0.97, 0.27], "axis_of_b_in_HSE06": "0.24 -0.58 0.78", "quadrupole_coupling_eQVzz/h_MHz": {"HSE06": 9.37, "DD-PBE0": 9.25, "r²SCAN": 9.31, "PBEsol": 8.33}, "η_in_HSE06": 0.53}, {"nucleus": "¹⁷O", "count": 1, "role": "the one with the most spin in HSE06", "place_Å": "1.97 0.00 1.86", "neighbours": "2 Hf at 2.11 to 2.17 Å and 1 Mg at 2.46 Å", "spin_on_each_atom": {"HSE06": 0.794, "DD-PBE0": 0.773, "r²SCAN": 0.714, "PBEsol": 0.589}, "spin_in_its_sphere_in_HSE06": {"s": 0.011, "p": 0.647}, "isotropic_a_MHz": {"HSE06": -45.0, "DD-PBE0": -41.3, "r²SCAN": -87.0, "PBEsol": -23.4}, "core's_part_of_a_in_HSE06_MHz": 103, "axial_b_MHz": {"HSE06": -120, "DD-PBE0": -118, "r²SCAN": -110, "PBEsol": -88.4}, "principal_values_in_HSE06_MHz": [-286, 76.1, 74.5], "axis_of_b_in_HSE06": "0.84 -0.51 -0.19", "quadrupole_coupling_eQVzz/h_MHz": {"HSE06": -13.6, "DD-PBE0": -13.3, "r²SCAN": -12.1, "PBEsol": -9.34}, "η_in_HSE06": 0.14}, {"nucleus": "¹⁷O", "count": 1, "place_Å": "4.39 -0.55 1.75", "from_the_nearest_atom_with_the_most_spin_Å": 2.48, "neighbours": "3 Hf at 2.05 to 2.24 Å", "spin_on_each_atom": {"HSE06": 0.114, "DD-PBE0": 0.122, "r²SCAN": 0.139, "PBEsol": 0.165}, "spin_in_its_sphere_in_HSE06": {"s": 0.004, "p": 0.102}, "isotropic_a_MHz": {"HSE06": -23.7, "DD-PBE0": -22.6, "r²SCAN": -29.2, "PBEsol": -16.1}, "core's_part_of_a_in_HSE06_MHz": 16.7, "axial_b_MHz": {"HSE06": -19.7, "DD-PBE0": -20.8, "r²SCAN": -23.3, "PBEsol": -25.9}, "principal_values_in_HSE06_MHz": [-63.1, -4.14, -3.73], "axis_of_b_in_HSE06": "1.00 0.04 -0.08", "quadrupole_coupling_eQVzz/h_MHz": {"HSE06": 2.2, "DD-PBE0": 2.18, "r²SCAN": 2.09, "PBEsol": 2.03}, "η_in_HSE06": 0.84}, {"nucleus": "¹⁷O", "count": 1, "place_Å": "-0.52 -0.47 2.02", "from_the_nearest_atom_with_the_most_spin_Å": 2.54, "neighbours": "2 Hf at 2.03 Å and 1 La at 2.37 Å", "spin_on_each_atom": {"HSE06": 0.08, "DD-PBE0": 0.086, "r²SCAN": 0.103, "PBEsol": 0.125}, "spin_in_its_sphere_in_HSE06": {"s": 0.002, "p": 0.071}, "isotropic_a_MHz": {"HSE06": -13.3, "DD-PBE0": -12.8, "r²SCAN": -18.1, "PBEsol": -9.42}, "core's_part_of_a_in_HSE06_MHz": 11.7, "axial_b_MHz": {"HSE06": -13.9, "DD-PBE0": -14.8, "r²SCAN": -17.2, "PBEsol": -19.5}, "principal_values_in_HSE06_MHz": [-41.1, 0.74, 0.48], "axis_of_b_in_HSE06": "0.89 0.46 -0.06", "quadrupole_coupling_eQVzz/h_MHz": {"HSE06": 1.01, "DD-PBE0": 1.06, "r²SCAN": 1.2, "PBEsol": 1.3}, "η_in_HSE06": 0.93}, {"nucleus": "¹⁷⁷Hf", "count": 1, "place_Å": "0.99 -1.71 2.60", "from_the_nearest_atom_with_the_most_spin_Å": 2.11, "neighbours": "7 O at 2.03 to 2.26 Å", "spin_on_each_atom": {"HSE06": -0.015, "DD-PBE0": -0.015, "r²SCAN": -0.016, "PBEsol": -0.013}, "spin_in_its_sphere_in_HSE06": {"s": -0.001, "p": -0.001, "d": -0.016}, "isotropic_a_MHz": {"HSE06": -20.6, "DD-PBE0": -19.9, "r²SCAN": -20.2, "PBEsol": -15.7}, "axial_b_MHz": {"HSE06": -0.76, "DD-PBE0": -0.72, "r²SCAN": -0.71, "PBEsol": -0.53}, "principal_values_in_HSE06_MHz": [-22.1, -20.2, -19.5], "axis_of_b_in_HSE06": "0.58 0.76 -0.30"}, {"nucleus": "¹⁷⁷Hf", "count": 1, "place_Å": "3.65 1.19 2.54", "from_the_nearest_atom_with_the_most_spin_Å": 2.17, "neighbours": "7 O at 2.05 to 2.22 Å", "spin_on_each_atom": {"HSE06": -0.013, "DD-PBE0": -0.013, "r²SCAN": -0.013, "PBEsol": -0.01}, "spin_in_its_sphere_in_HSE06": {"s": -0.001, "p": -0.001, "d": -0.014}, "isotropic_a_MHz": {"HSE06": -16.8, "DD-PBE0": -16.2, "r²SCAN": -16.1, "PBEsol": -12.7}, "axial_b_MHz": {"HSE06": 0.5, "DD-PBE0": 0.53, "r²SCAN": 0.59, "PBEsol": 0.86}, "principal_values_in_HSE06_MHz": [-17.4, -17.1, -15.8], "axis_of_b_in_HSE06": "0.52 -0.25 0.82"}, {"nucleus": "¹⁷⁷Hf", "count": 1, "place_Å": "6.24 -1.58 2.49", "from_the_nearest_atom_with_the_most_spin_Å": 4.59, "neighbours": "7 O at 2.02 to 2.25 Å", "spin_on_each_atom": {"HSE06": 0.002, "DD-PBE0": 0.002, "r²SCAN": 0.002, "PBEsol": 0.002}, "spin_in_its_sphere_in_HSE06": {"p": 0.001, "d": 0.001}, "isotropic_a_MHz": {"HSE06": 4.73, "DD-PBE0": 4.86, "r²SCAN": 4.84, "PBEsol": 3.97}, "axial_b_MHz": {"HSE06": 1.32, "DD-PBE0": 1.39, "r²SCAN": 1.48, "PBEsol": 1.64}, "principal_values_in_HSE06_MHz": [7.36, 3.44, 3.37], "axis_of_b_in_HSE06": "0.79 -0.43 0.44"}], "agreement_between_methods": {"about": "Each is against HSE06. The overlap is 1 − Σ|s − s′|/Σ(|s| + |s′|) over all atoms, and is 1 where their spins are the same. The counts and the mean are over the shells above that have a principal value of 5 MHz or more in HSE06, and the mean is of the changes' sizes, in the principal value whose axis lies nearest to that of HSE06's largest. DD-PBE0 has nearly HSE06's share of exact exchange in this host, so their agreement is little test.", "DD-PBE0": {"overlap_of_the_atoms'_spins": 0.98, "shells_with_the_same_sign_of_a": "6 of 6", "same_strongest_shell": true, "mean_change_in_the_largest_principal_value_percent": 3}, "r²SCAN": {"overlap_of_the_atoms'_spins": 0.92, "shells_with_the_same_sign_of_a": "6 of 6", "same_strongest_shell": true, "mean_change_in_the_largest_principal_value_percent": 11}, "PBEsol": {"overlap_of_the_atoms'_spins": 0.81, "shells_with_the_same_sign_of_a": "6 of 6", "same_strongest_shell": true, "mean_change_in_the_largest_principal_value_percent": 17}}, "host_crystal": {"space_group": "Pca2_1", "primitive_cell_Å": ["0.0000 5.0301 0.0000", "0.0000 0.0000 5.0588", "5.2461 0.0000 0.0000"], "supercell_matrix": [[-2, 1, -1], [1, -2, -1], [-1, -2, 1]], "nearest_image_Å": 12.4}, "run_times": ["a rough start in PBEsol or PBEsol+U, an HSE06 relaxation, and the couplings in HSE06 and then in the three other methods, in VASP (144 atoms): 8,365 s on 16 vCPUs (AMD EPYC)."]}